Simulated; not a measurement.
{"formula": "Fe2Se3S", "space_group": "Pm", "property": "surface energy and band edges", "of": {"face": "(0 0 1)", "terminations": ["Se, with Fe at 0.77 Å and Se at 1.48 Å beneath it as cut", "Se, with Fe at 0.74 Å and S at 1.45 Å beneath it as cut"]}, "method": {"name": "r²SCAN on a slab, with HSE06 for the band edges that are marked so", "program": "dft", "known_error": "In our tests on ten faces, ionisation energies were on average 0.4 eV off in HSE06 and 0.8 in r²SCAN, and up to 1.1 and 1.7 too low (MgO), and seven faces' affinities 0.3 and 0.4 eV off on average, and up to 0.9 and 1.2; the surface energy is untested."}, "notes": ["The slab has no spin, so any moment that Fe would take up at the face is left out.", "The band edges are the crystal's own, and leave out the face's states in the gap, which either side may hold.", "The cut breaks 12.0 Fe–Se (2.35 to 2.37 Å) bonds per nm², for the two new faces together.", "The slab's two sides differ, so its energy and stress are their means, and any pair of numbers is in the order of the terminations.", "The slab is bare and stoichiometric. A learned potential (PET-OMat) chose its cut and starting positions, from which r²SCAN relaxed it, with its middle held. A reconstruction may have been missed."], "caution": "Some of these results are doubtful; see the notes after them.", "structure": {"cell": {"a": 4.704, "b": 3.534, "c": 5.674, "beta": 91.01}, "sites": [["Fe", "1a", 0, 0, 0], ["Fe", "1b", 0.4848, 0.5, 0.4875], ["Se", "1a", 0.2013, 0, 0.6242], ["Se", "1a", 0.7759, 0, 0.3632], ["Se", "1b", 0.6998, 0.5, 0.869], ["S", "1b", 0.2789, 0.5, 0.1254]], "relaxed_in": "r²SCAN", "starting_structure": "a calculated one from the Open Quantum Materials Database", "slab": {"atoms": 24, "thickness_A": 22.7, "surface_cell": {"a": 3.53, "b": 4.7, "gamma": 90.0}}}, "values": {"mean_surface_energy_J_per_m2": 1.12, "ionisation_energy_eV": [5.0, 5.08], "electron_affinity_eV": [4.18, 4.26], "ionisation_energy_hse06_eV": [5.36, 5.28], "electron_affinity_hse06_eV": [3.75, 3.68], "empty_surface_states_below_conduction_bottom_eV": 0.72, "mean_tensile_surface_stress_averaged_over_directions_N_per_m": 1.1, "outer_atoms_move_out_from_slab_middle_A": [{"Se": 0.06}, {"Se": 0.04}]}, "ground_state": {"method": "r²SCAN", "program": "dft", "energy_above_hull_meV_per_atom": 38, "magnetic_order": "none"}, "notes_on_the_results": {"notes": ["The slab has a gap of at most 0.2 eV, because its faces have states of their own or charge passes between them. Moments or a larger reconstruction could widen the gap and lower the energy.", "The band edges in HSE06 rest on its gap for the crystal, of 1.61 eV. If this gap lies between the filled and the empty d levels of Fe, HSE06 may overstate it, since in pyrite it sets such levels over 1 eV farther apart than GW does (Zhang and Jiang, 2021, Front. Chem. 9, 747972).", "Another cut of this face gives 1.19 J/m², as the mean of its two sides.", "The remaining notes are on the crystal's structure and ground state.", "At its size, the gap in r²SCAN is typically 20 to 40% too narrow, by our tests, and can be under half the real one."]}, "run_times": {"this_property": ["The learned potential PET-OMat, first guess at the structure, which DFT may not use (6 atoms): 8 s on 4 vCPUs (AMD EPYC).", "The learned potential PET-OMat, screening and relaxations of candidate slabs, 4 runs (at most 128 atoms): from 37 s (1 face) to 3.4 min (13 faces) on 16 vCPUs (AMD EPYC), summing to 5.8 min.", "r²SCAN single point, 16 runs: from 16 s (24 atoms, 48 k-points, cell with vacuum) to 2.2 min (42 atoms, 25 k-points, cell with vacuum) on 16 vCPUs, summing to 12 min.", "r²SCAN single point, 10 runs: from 14 s (6 atoms, 288 k-points) to 47 s (18 atoms, 48 k-points, cell with vacuum) on 4 vCPUs, summing to 5.6 min.", "r²SCAN relaxation in a fixed cell, 12 runs (cell with vacuum): from 18 s (18 atoms, 35 k-points, 7 steps) to 62 s (30 atoms, 77 k-points, 5 steps) on 16 vCPUs (AMD EPYC), summing to 6.6 min.", "r²SCAN single point with band energies, 3 runs (cell with vacuum): from 35 s (24 atoms, 48 k-points, bands at 37 k-points) to 96 s (42 atoms, 25 k-points, bands at 38 k-points) on 16 vCPUs (AMD EPYC), summing to 2.8 min.", "r²SCAN single point with band energies, 2 runs (6 atoms, bands at 1 k-point): 11 s (160 k-points) and 16 s (192 k-points) on 4 vCPUs (Intel Xeon).", "HSE06 single point with band energies (6 atoms, 160 k-points, bands at 9 k-points): 20 s on 16 vCPUs (AMD EPYC).", "HSE06 single point, 5 runs (cell with vacuum): from 38 s (18 atoms, 20 k-points) to 2.2 min (18 atoms, 24 k-points) on 16 vCPUs (AMD EPYC), summing to 6.4 min.", "Together these used 9.4 vCPU-hours.", "These runs were for 5 cuts of its faces together."]}}